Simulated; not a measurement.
{"formula": "La2C2Cl", "space_group": "C2/c", "property": "surface energy and work function", "of": {"face": "(0 0 1)", "terminations": ["Cl, with La at 0.65 Å beneath it as cut", "La, with C at 0.84 Å beneath it as cut"]}, "method": {"name": "r²SCAN on a slab", "program": "dft", "known_error": "In our r²SCAN tests, work functions were 0.2 eV too low on average and up to 0.7 (37 faces of 16 crystals), and five elements' mean surface energies within 21% of measurement; compounds' are untested."}, "notes": ["The surface stress is rough: in our test on one face of a metal, it went from 0.8 to 1.9 N/m with the mesh and the thickness.", "The slab's two sides differ, so its energy and stress are their means, and any pair of numbers is in the order of the terminations.", "The slab is bare and stoichiometric. A learned potential (PET-OMat) chose its cut and starting positions, from which r²SCAN relaxed it, with its middle held. A reconstruction may have been missed, and no other thickness was tried."], "values": {"mean_surface_energy_J_per_m2": 1.0, "work_function_eV": [2.45, 2.49], "mean_tensile_surface_stress_averaged_over_directions_N_per_m": 0.9, "outer_atoms_move_out_from_slab_middle_A": [{"Cl": -0.11}, {"La": -0.16}]}, "structure": {"cell": {"a": 14.952, "b": 4.243, "c": 6.78, "beta": 101.35}, "sites": [["La", "8f", 0.1484, 0.2017, 0.1529], ["C", "8f", 0.2225, 0.3623, 0.5273], ["Cl", "4e", 0, 0.7118, 0.25]], "relaxed_in": "r²SCAN", "starting_structure": "a calculated one from the Materials Project", "slab": {"atoms": 20, "thickness_A": 13.3, "surface_cell": {"a": 4.24, "b": 7.77, "gamma": 74.2}}}, "ground_state": {"method": "r²SCAN", "program": "dft", "energy_above_hull_meV_per_atom": 0, "magnetic_order": "none"}, "notes_on_the_results": {"notes": ["The cut breaks 12.6 La–C (2.62 to 2.65 Å), 12.6 La–La (3.73 to 3.80 Å) and 9.5 La–Cl (3.18 to 3.26 Å) bonds per nm², for the two new faces together.", "Another cut of this face gives 0.98 J/m²."]}, "run_times": {"this_property": ["The learned potential PET-OMat, first guess at the structure, which DFT may not use (10 atoms): 7 s on 4 vCPUs (Intel Xeon).", "The learned potential PET-OMat, screening and relaxations of candidate slabs, 3 runs (at most 112 atoms): from 92 s (1 face) to 6.3 min (15 faces) on 16 vCPUs (AMD EPYC), summing to 9.9 min.", "r²SCAN relaxation in a fixed cell, 5 runs (cell with vacuum, 6 steps): from 41 s (40 atoms, 30 k-points) to 85 s (40 atoms, 27 k-points) on 16 vCPUs (AMD EPYC), summing to 4.8 min.", "r²SCAN single point, 10 runs: from 31 s (10 atoms, 910 k-points) to 86 s (40 atoms, 52 k-points, cell with vacuum) on 16 vCPUs (AMD EPYC), summing to 8.1 min.", "Together these used 6.1 vCPU-hours.", "These runs were for 5 cuts of its faces together."]}}